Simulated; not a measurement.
{"formula": "GaAl4Sb5", "space_group": "Imm2", "property": "point defect", "of": {"defect": "O on Sb's site", "site": ["Sb", "4d", 0, 0.0994, 0.7503]}, "method": {"name": "HSE06 supercell at one k-point, with the atoms held where r²SCAN+rVV10 left them after a search in PBEsol, and corrected for its size", "program": "VASP 6.6.1, with our DFT code for the band gap and the permittivities, and pydefect 0.10.1 for the correction", "known_error": "Twenty donors' levels were 0.13 eV from measured ones on average, but the eight deeper than 0.1 eV were 0.3 off and the worst 1.2."}, "notes": ["Charges from +1 to −3 were calculated, in a supercell of 50 atoms whose images lie 10.7 Å apart. There, at one mean-value k-point, away from Γ, VASP relaxed 20 defect structures with PBEsol, and then, with r²SCAN+rVV10, the best at each charge that the defect held. A relaxation stops, often at its first step in the second functional, once it is predicted to gain under 4 meV more in the first or 8 meV in the second, and that gain is counted. One that runs out of steps may have up to 50 meV left. The size correction (after Kumagai and Oba) uses a static permittivity of 12.2 to 12.3 by axis. Of three sites it is on the one that is lowest at a charge of +1, by 0.06 and 0.64 eV in PBEsol. Its other charges were started only there, and on another site its levels may differ.", "Only the nearest neighbours are listed, so longer bonds may be left out.", "The remaining notes are on the crystal's structure and ground state.", "The gap in r²SCAN+rVV10 is typically 20 to 30% too narrow, by our tests.", "With spin–orbit coupling a gap in r²SCAN+rVV10 is usually too narrow, so it needn't be nearer the real one than the gap without."], "values": {"host_band_gap_eV": 1.6, "stable_charges": [1, -1], "further_charges_may_be_stable": true, "transition_levels": [{"charges": "+1/-1", "above_valence_band_eV": 0.65, "below_conduction_band_eV": 0.95}]}, "structure": {"cell": {"a": 4.35, "b": 21.729, "c": 6.142}, "sites": [["Ga", "2a", 0, 0, 0], ["Al", "4d", 0, 0.1996, 0.0005], ["Al", "4d", 0, 0.4004, 0.0001], ["Sb", "2b", 0, 0.5, 0.7476], ["Sb", "4d", 0, 0.0994, 0.7503], ["Sb", "4d", 0, 0.2999, 0.7506]], "relaxed_in": "r²SCAN+rVV10", "starting_structure": "a calculated one from the Materials Project"}, "ground_state": {"method": "r²SCAN+rVV10", "program": "our DFT code", "energy_above_hull_meV_per_atom": 1, "magnetic_order": "none"}, "notes_on_the_results": {"notes": ["VASP then ran HSE06 on five of the defect's structures and on the perfect cell, with the atoms held. Those are the states that were stable in r²SCAN or might become so, and the hybrid hasn't tested any other charge. The valence-band top is the perfect cell's highest level, moved by r²SCAN's step from its k-point to the true top, and the gap of 1.6 eV is HSE06's by our DFT code. These values leave out spin–orbit coupling, which narrows the ground state's gap by 0.22 eV.", "As the Fermi level rises through the gap, the defect's charge goes from +1 to −1. (+1/−1) lies 0.65 eV above the valence-band top and 0.95 eV below the conduction-band bottom. It takes more than one electron at once, but there the charge 0 lies 0.08 eV higher, so near that a negative U isn't shown.", "Counting from the valence-band top, the study from r²SCAN+rVV10's energies, in the same gap, has (+1/−1) at 0.49 eV.", "At a charge of +1, it has 3 Al at 1.93 Å, where Sb had 1 Ga at 2.65 Å and 3 Al at 2.66 Å (of which 1 Ga is now 3.92 Å away), and lies 0.7 Å off the site. At a charge of −1, it has 3 Al at 1.86 to 1.95 Å, where Sb had 1 Ga at 2.65 Å and 3 Al at 2.66 Å (of which 1 Ga is now 3.17 Å away), and lies 0.9 Å off the site, and one Al atom has moved 1.1 Å towards the defect's site."]}, "run_times": {"this_property": ["Our DFT code, r²SCAN single point, 2 runs (10 atoms): 7 s (36 k-points) and 18 s (200 k-points) on 4 vCPUs (Intel Xeon).", "Our DFT code, r²SCAN single point with band energies, 4 runs (10 atoms): from 9 s (36 k-points, bands at 10 k-points) to 20 s (36 k-points, bands at 62 k-points) on 4 vCPUs, summing to 60 s.", "Our DFT code, HSE06 single point with band energies (10 atoms, 64 k-points, bands at 3 k-points): 2.0 min on 16 vCPUs (AMD EPYC).", "Our DFT code, r²SCAN DFPT Γ-point phonons, permittivity and Born charges with their ground state (10 atoms, 64 k-points, 432-point k-mesh for the density and further k-points of its own for the field's response): 2.0 min on 16 vCPUs (AMD EPYC).", "pydefect, finite-size charge corrections, 25 runs: 2 to 3 s each on 4 vCPUs, summing to 59 s.", "Its runs, timed or not, include those on the perfect crystal, and the semilocal search for the defect's structures."]}}